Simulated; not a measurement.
{"formula": "GaAs", "crystal": "GaAs", "space_group": "F-43m", "property": "how much a point defect lowers the lattice thermal conductivity", "of": {"defect": "N between the atoms", "charge": -1, "unpaired_electrons": 0, "masses_amu": {"N": 14.0}, "1e20_per_cm3_as_percent_of_the_atoms": 0.23}, "series": ["Defects between the atoms in GaAs, at a charge of −1, as scatterers of heat", "N between the atoms in GaAs, at each charge, as a scatterer of heat", "N between the atoms in different crystals, at a charge of −1, as a scatterer of heat"], "method": {"programs": "VASP 6.6.1 for the forces, phono3py 4.13 for three-phonon scattering and the Boltzmann equation, FourPhonon 1.3 for four-phonon scattering, and our own scripts for the sum over the three lowest branches, isotope scattering (by Tamura's formula), relaxations, force constants and T-matrix", "steps": ["The defect's spin and starting structure were taken from a separate search of ours in VASP, among several structures.", "It was relaxed in r²SCAN in supercells of 64 and 216 sites, and from r²SCAN's structure in HSE06 and in PBEsol in 64, each at that method's own lattice constants, in a uniform background charge. Since one k-point can distort a defect in the small supercell, r²SCAN relaxed it there with 4 symmetric ones, and the force that one alone then leaves was taken out of the other two methods' relaxations. Its distances and stretching constants are given for the large supercell in r²SCAN, and for the small one in the other two.", "In each of those, force constants were calculated for the guest and its first neighbours, and for any far-moved or spin-bearing atoms and their neighbours, by moves of ±0.02 Å, with symmetry used for equivalent atoms. In r²SCAN's small supercell that was done for the nearest 16 atoms, out to about the second neighbours, and every method takes the outer ones' part from there. HSE06 and PBEsol take the change from the small supercell to the large one from r²SCAN. Further out, to about 11 Å, the change in the force constants comes from the defect's strain and the pure crystal's third-order constants.", "Each phonon's rate of scattering is the T-matrix's, which holds to all orders for one defect in an endless crystal (after Mingo and others, 2010). It's averaged over the defect's orientations, multiplied by the concentration, and added to the phonon's other rates. A rate that is given for a frequency is a weighted mean over the phonons within about 12% of it, each scaled to it as the fourth power (or within about 20% and as the square, for the pure crystal's). So near a sharp resonance it can be far from the rate at that very frequency. Mass and bonds interfere, so their separate parts don't add up to the whole. A resonance here is a frequency at which one scattering channel's phase shift rises through an odd multiple of π/2, where that channel scatters as strongly as it can. It may be sharp or very broad, and is counted only if the shift goes on by at least 0.1π before it falls back. The shifts are found with the crystal's spectrum smoothed over about 0.2% of its highest frequency, so a resonance that needs a sharper feature of that spectrum, such as a flat band's edge, isn't counted. In 200 tests on coarser grids of frequencies and wavevectors, 96% gave the same result within 3%. In the others the lowest resonance moved by up to 60%, or was found on only one grid.", "The pure crystal was relaxed in each method, at 0 K and with no thermal expansion. HSE06's was relaxed in r²SCAN with the hybrid's change in the forces and stress added, as found in a supercell of 64 atoms.", "Its harmonic force constants come from moving each atom by ±0.02 Å, in r²SCAN in a supercell of 216 atoms. HSE06's and PBEsol's are those, plus the method's own difference from r²SCAN in 64 atoms. Each supercell has one k-point, away from Γ, and a cutoff of 420 eV. The host's Ga has its d shell in the PAW core. The dipoles' long-range part has VASP's Born charges in PBEsol, and the electronic permittivity in r²SCAN from our DFT code. It's multiplied by 1.01 in HSE06 and 0.88 in PBEsol, as fitted to their distant force constants.", "Its third- and fourth-order constants were fitted to the forces in small, randomly shaken supercells, in r²SCAN and in PBEsol. HSE06 has no fit of its own. It takes r²SCAN's, with the third order multiplied by 1.03, the ratio of the two methods' cubic forces in one shaken supercell.", "The conductivity is the lattice's alone, with three-phonon, four-phonon and natural isotope scattering, and is a mean over directions unless one is named. Relaxation times were summed over a mesh of 29,791 wavevectors, except in the three lowest branches, which our own script summed over 6,000 distinct ones that crowd towards Γ. There the three- and four-phonon rates are interpolated, with the three-phonon ones near Γ calculated on meshes two and four times as fine. For longer waves than were calculated, both are taken to fall as the square of the frequency. What the full solution of the Boltzmann equation adds to the relaxation times' result was taken from a mesh of 9,261 wavevectors, and the tunnelling between branches was added."], "known_error": "This method missed our pass mark against measurements at 300 K. For 11 impurities that give few free carriers, r²SCAN's added thermal resistivity is typically off by a factor of 1.6, either way, where the mark was 1.5. The worst three are off by 2.5 to 3, and the conductivity itself typically by 22%. Of 21 pairs of their samples that differ clearly, 15 are in the right order. A twelfth impurity gave no result. No interstitial is in that check. It's much worse for dopants that give free carriers. For five in Si, 3C-SiC and GaN, the measured added resistivity is typically four times r²SCAN's, and can be far more, probably because the carriers' own scattering is left out. So these values aren't those of a crystal with that many free carriers. The change in the force constants is cut off beyond the nearest atoms, in every method alike. Against r²SCAN's own forces for a frozen sound wave, on ten dopants, that put the bonds' part of the scattering off by about 10% in the middle of the acoustic band, and by a typical factor of 1.5 (2.7 at worst) at the lowest frequencies tested, either way. Against published calculations of 12 defects, r²SCAN's added resistivity is within 40% for nine. For three shallow dopants it's about two to four times smaller than theirs, which we haven't explained."}, "results": {"r²SCAN": {"mean_conductivity_at_300_K_without_free_carriers_W_per_m_K": {"pure": 43.2, "1e17 per cm³": 43.0, "1e18 per cm³": 41.4, "1e19 per cm³": 34.0, "1e20 per cm³": 18.9, "1e21 per cm³": 6.82}, "defects_per_cm3_that_lower_it_by": {"a tenth": 3.1e+18, "half": 6.9e+19}, "with_1e20_defects_per_cm3": {"fall_at_300_K_percent": 56, "added_thermal_resistivity_at_300_K_m_K_per_kW": 30, "conductivity_at_300_K_with_part_of_the_scattering_W_per_m_K": {"the change of the bonds alone, as if the guest had no mass": 19.4}, "other_conductivities_W_per_m_K": {"at 200 K": {"pure": 70.5, "with_defects": 25.1}, "at 400 K": {"pure": 30.7, "with_defects": 15.3}, "at 600 K": {"pure": 19.0, "with_defects": 11.1}, "with boundaries that limit free paths to 20 nm, at 300 K": {"pure": 7.19, "with_defects": 5.27}, "with boundaries that limit free paths to 100 nm, at 300 K": {"pure": 16.6, "with_defects": 9.32}, "with boundaries that limit free paths to 1000 nm, at 300 K": {"pure": 31.2, "with_defects": 13.3}}, "below_which_half_of_the_heat_is_carried_by_relaxation_times_at_300_K": {"frequency_THz": {"pure": 1.8}, "free_path_nm": {"pure": 190}}, "mean_scattering_rates_of_phonons_at_300_K_per_ns": {"0.5 THz": {"by_the_defects": 0.34, "by_their_bonds_alone": 0.34, "in_the_pure_crystal": 2.2}, "1 THz": {"by_the_defects": 19, "by_their_bonds_alone": 17, "in_the_pure_crystal": 4.8}, "1.5 THz": {"by_the_defects": 140, "by_their_bonds_alone": 140, "in_the_pure_crystal": 9.0}, "2 THz": {"by_the_defects": 74, "by_their_bonds_alone": 70, "in_the_pure_crystal": 30}, "3 THz": {"by_the_defects": 52, "by_their_bonds_alone": 51, "in_the_pure_crystal": 49}, "4 THz": {"by_the_defects": 45, "by_their_bonds_alone": 10, "in_the_pure_crystal": 85}}}, "lowest_resonance": {"frequency_THz": 1.4}, "the_guest's_neighbours": [{"to": "1 As", "distance_Å": 1.84, "stretching_constant_eV_per_Å2": 17.6}, {"to": "1 Ga", "distance_Å": 1.87, "stretching_constant_eV_per_Å2": 14.9}, {"to": "1 Ga", "distance_Å": 1.91, "stretching_constant_eV_per_Å2": 13.1}], "principal_stiffnesses_against_moving_that_atom_alone_eV_per_Å2": {"N": [0.9, 18.9, 31.6]}}, "HSE06": {"mean_conductivity_at_300_K_without_free_carriers_W_per_m_K": {"pure": 46.9, "1e17 per cm³": 46.7, "1e18 per cm³": 45.3, "1e19 per cm³": 37.6, "1e20 per cm³": 21.1, "1e21 per cm³": 7.99}, "defects_per_cm3_that_lower_it_by": {"a tenth": 3.6e+18, "half": 7.4e+19}, "with_1e20_defects_per_cm3": {"fall_at_300_K_percent": 55, "added_thermal_resistivity_at_300_K_m_K_per_kW": 26, "conductivity_at_300_K_with_part_of_the_scattering_W_per_m_K": {"the change of the bonds alone, as if the guest had no mass": 21.7}, "other_conductivities_W_per_m_K": {"at 200 K": {"pure": 76.5, "with_defects": 28.3}, "at 400 K": {"pure": 33.4, "with_defects": 17.1}, "at 600 K": {"pure": 20.8, "with_defects": 12.4}, "with boundaries that limit free paths to 20 nm, at 300 K": {"pure": 7.42, "with_defects": 5.43}, "with boundaries that limit free paths to 100 nm, at 300 K": {"pure": 17.3, "with_defects": 9.78}, "with boundaries that limit free paths to 1000 nm, at 300 K": {"pure": 33.3, "with_defects": 14.5}}, "below_which_half_of_the_heat_is_carried_by_relaxation_times_at_300_K": {"frequency_THz": {"pure": 1.8}, "free_path_nm": {"pure": 220}}, "mean_scattering_rates_of_phonons_at_300_K_per_ns": {"0.5 THz": {"by_the_defects": 0.21, "by_their_bonds_alone": 0.2, "in_the_pure_crystal": 1.9}, "1 THz": {"by_the_defects": 8.1, "by_their_bonds_alone": 7.5, "in_the_pure_crystal": 4.4}, "1.5 THz": {"by_the_defects": 130, "by_their_bonds_alone": 110, "in_the_pure_crystal": 7.9}, "2 THz": {"by_the_defects": 72, "by_their_bonds_alone": 70, "in_the_pure_crystal": 27}, "3 THz": {"by_the_defects": 51, "by_their_bonds_alone": 51, "in_the_pure_crystal": 50}, "4 THz": {"by_the_defects": 15, "by_their_bonds_alone": 10, "in_the_pure_crystal": 70}}}, "lowest_resonance": {"frequency_THz": 1.5}, "the_guest's_neighbours": [{"to": "1 As", "distance_Å": 1.84, "stretching_constant_eV_per_Å2": 19.1}, {"to": "1 Ga", "distance_Å": 1.87, "stretching_constant_eV_per_Å2": 14.7}, {"to": "1 Ga", "distance_Å": 1.9, "stretching_constant_eV_per_Å2": 13.5}], "principal_stiffnesses_against_moving_that_atom_alone_eV_per_Å2": {"N": [1.2, 20.2, 31.5]}}, "PBEsol": {"no_result": "Relaxed in PBEsol with one k-point, it left r²SCAN's structure, so it was relaxed again with 4 symmetric ones. Its force constants, which have one k-point, then leave a distortion unstable, along which it gains under 1 meV with the symmetric ones. So that is probably the single k-point's doing, and no harmonic scattering rates can be given."}}, "agreement": "At 300 K, 1e20 of these defects per cm³ lower the mean conductivity by 56% in r²SCAN and 55% in HSE06. So the methods agree closely on the added resistivity, whose largest value is 1.14 times the smallest. The lowest resonance is at 1.4 THz in r²SCAN and 1.5 THz in HSE06.", "structure": {"host": {"cell_in_Å": {"r²SCAN": {"a": 5.672}, "HSE06": {"a": 5.667}, "PBEsol": {"a": 5.683}}, "sites_in_r²SCAN": [["Ga", "4a", 0.0, 0.0, 0.0], ["As", "4c", 0.25, 0.25, 0.25]], "starting_structure": "a measured one from the Crystallography Open Database"}, "the_guest's_place_in_r²SCAN_as_fractions_of_the_cell": [0.247, 0.949, 0.753], "nearby_atoms_in_r²SCAN_in_Å_from_the_guest_with_x_along_a_and_y_in_the_plane_of_a_and_b": [["N", 0.0, 0.0, 0.0], ["As", 0.39, -1.76, -0.39], ["Ga", -1.27, 0.5, 1.28], ["Ga", 1.29, 0.6, -1.28], ["As", 0.04, 1.79, 2.88], ["As", -2.87, 1.79, -0.04], ["As", 2.92, 1.81, 0.03], ["As", -0.02, 1.81, -2.92], ["Ga", 1.45, -2.75, 1.48], ["Ga", -1.48, -2.76, -1.45], ["Ga", 1.46, 3.17, 1.44], ["Ga", -1.44, 3.18, -1.46], ["As", -2.68, -1.09, 2.68], ["As", 2.74, -1.0, -2.74], ["As", -2.79, -1.15, -2.81], ["As", 2.81, -1.15, 2.79]]}, "notes": {"on all the methods": ["These values are for this defect alone, spread at random, with no clusters or precipitates. The higher concentrations may be far more than the crystal can dissolve.", "A charged defect comes with free carriers or with other defects that balance its charge, and their own scattering is left out, as is any heat that carriers conduct. For a shallow dopant, the free carriers can scatter more than the dopant does.", "The charge's pull on the ions is included only within the supercell. In 16 tests in r²SCAN, carrying it on to 11 Å by Coulomb's law typically raised the added resistivity by about 10% (from −4 to +21%), so it's probably a little low here, unless other charges screen that pull. The rates at the lowest frequencies typically rose by half, and at most nearly threefold, while some others fell. In 56 more tests it moved the lowest resonance by over 10% in about a tenth, and at most by a factor of two.", "Spin–orbit coupling is left out.", "In r²SCAN, the added resistivity at 1e20 per cm³ changes by 1.2% without the finest mesh of wavevectors, by relaxation times, and by 0.17% if the second neighbours' own force constants come from the strain alone.", "In the small supercell, one k-point leaves a force of up to 0.25 eV/Å in r²SCAN on the structure that was relaxed with several. So the defect feels its periodic images strongly there, and the other methods' differences from r²SCAN are less sure.", "The pure crystal's own force constants and scattering rates were calculated once beforehand, in 113 core-hours, which the runs below leave out.", "VASP prints its BRMIX warning once in a charged cell's first, rough run, since that starts from neutral atoms' density. That one is harmless."], "on r²SCAN": ["The guest is held so loosely that it would move by 0.24 Å (root mean square) along its softest direction at 300 K, against 0.09 Å in the pure crystal. Harmonic force constants describe that poorly, so these values are rough."], "on HSE06": ["The guest is held so loosely that it would move by 0.19 Å (root mean square) along its softest direction at 300 K, against 0.09 Å in the pure crystal. Harmonic force constants describe that poorly, so these values are rough."]}, "run_times": ["r²SCAN relaxation in VASP, 3 runs (65 to 217 atoms): 470 to 1,526 s each on 32 vCPUs (AMD EPYC, Intel Xeon).", "r²SCAN relaxation in VASP (65 atoms): 175 s on 16 vCPUs (AMD EPYC).", "r²SCAN force constants in VASP (65 atoms): 2,964 s on 16 vCPUs (AMD EPYC).", "the change in the force constants, and the supercell's stability, 8 runs: 1 to 3 s each on 4 vCPUs (AMD EPYC, Intel Xeon).", "r²SCAN force constants in VASP, 7 runs (217 atoms): 1,209 to 2,342 s each on 32 vCPUs (AMD EPYC, Intel Xeon).", "the T-matrix, and the Boltzmann equation in phono3py, 2 runs: 265 to 274 s each on 16 vCPUs (Intel Xeon).", "the scattering's phase shifts, for any resonances, 2 runs: 58 to 67 s each on 16 vCPUs (AMD EPYC).", "HSE06 relaxation in VASP (65 atoms): 505 s on 16 vCPUs (AMD EPYC).", "HSE06 force constants in VASP, 2 runs (65 atoms): 1,404 to 3,112 s each on 16 vCPUs (AMD EPYC, Intel Xeon).", "PBEsol relaxation in VASP, 5 runs (65 atoms): 39 to 330 s each on 16 vCPUs (AMD EPYC, Intel Xeon).", "PBEsol force constants in VASP, 5 runs (65 atoms): 171 to 894 s each on 16 vCPUs (AMD EPYC, Intel Xeon).", "PBEsol relaxation in VASP, 3 runs (65 atoms): 272 to 442 s each on 32 vCPUs (AMD EPYC)."]}